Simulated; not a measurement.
{"formula": "KScO2", "space_group": "R-3m", "property": "point defect", "of": {"defect": "C on O's site"}, "method": {"name": "r²SCAN supercell at one k-point, searched from several starting structures in PBEsol, relaxed in VASP, given its energies by single points in our DFT code, corrected for its size, and set against HSE06's band edges", "program": "VASP 6.6.1 for the supercells' structures, with our DFT code for their energies, our DFT code for the band edges and the permittivity, and pydefect 0.10.1 for the correction", "known_error": "Twenty-four acceptors' levels were 0.26 eV from measured ones on average, and mostly too deep; formation energies were 0.5 eV off for Schottky and Frenkel pairs, nearly all in halides, and a like calculation of neutral oxygen vacancies was 0.8 eV off. All those tests but the oxygen vacancies' had VASP's energies for the supercells, and not our DFT code's. The cells weren't relaxed again in our DFT code, which would usually change the energies only slightly. A capture's relaxation and emission peak are more sensitive to that."}, "notes": ["Charges from +4 to −2 were calculated, in a supercell of 64 atoms whose images lie 9.6 Å apart. There, at one mean-value k-point, away from Γ, VASP relaxed 24 defect structures with PBEsol, and then, with r²SCAN, the best at each charge that the defect held. A relaxation stops, often at its first step in the second functional, once it is predicted to gain under 4 meV more in the first or 8 meV in the second, and that gain is counted. One that runs out of steps may have up to 50 meV left. The size correction (after Kumagai and Oba) uses a static permittivity of 8.4 to 19.0 by axis.", "The remaining notes are on the crystal's structure and ground state.", "The gap in r²SCAN is typically 20 to 30% too narrow, by our tests."], "structure": {"cell": {"a": 3.213, "c": 18.314}, "sites": [["K", "3a", 0, 0, 0], ["Sc", "3b", 0, 0, 0.5], ["O", "6c", 0, 0, 0.226]], "relaxed_in": "r²SCAN", "starting_structure": "a calculated one from the Materials Project"}, "values": {"host_band_gap_eV": 5.36, "stable_charges": [4, 0, -1, -2], "further_charges_may_be_stable": true, "transition_levels": [{"charges": "+4/0", "above_valence_band_eV": 2.35, "below_conduction_band_eV": 3.01}, {"charges": "0/-1", "above_valence_band_eV": 3.25, "below_conduction_band_eV": 2.11}, {"charges": "-1/-2", "above_valence_band_eV": 3.83, "below_conduction_band_eV": 1.54}], "formation_energy_with_fermi_level_at_valence_band_top_eV": {"+4": -5.02, "+3": -2.59, "+2": 0.12, "+1": 2.35, "0": 4.39, "-1": 7.64, "-2": 11.46}, "formation_energy_with_fermi_level_in_mid_gap_eV": 4.39, "growth_for_these_energies": {"favours_the_defect": "most", "chemical_potentials_from_elements_at_0_K_eV": {"C": -0.06, "O": -4.91}, "in_equilibrium_with": ["elemental K", "solid Sc₂O₃ from the Materials Project", "solid KC₈ from the Materials Project"]}, "unpaired_electrons": {"+4": 0, "0": 2, "-1": 1, "-2": 0}}, "ground_state": {"method": "r²SCAN", "program": "our DFT code", "energy_above_hull_meV_per_atom": 0, "magnetic_order": "none"}, "notes_on_the_results": {"notes": ["Aligned by the mean electrostatic potential, HSE06's valence-band top lies 0.71 eV below r²SCAN's, and its conduction-band bottom 0.48 eV above r²SCAN's, whose gap is 4.18 eV with the supercell's settings. Unless it is said below, a deep level stays put while those edges move, so its depth changes by that edge's shift.", "The formation energies and levels are from single points in our DFT code with r²SCAN, at the same k-point, on the structures that VASP relaxed: the perfect cell's and the defect's at charges of +4, +3, +2, +1, 0, −1 and −2, and also as the trapped hole distorts it. The elements' energies are our DFT code's too, as the chemical potentials are. The structures, the spins, the orbitals that decide which states count and the relaxation that follows a capture are VASP's. So are r²SCAN's own gap and band edges above.", "The level (+4/0) takes more than one electron at once (negative U), and there the charge +3 lies 0.08 eV higher, +2 lies 0.44 eV higher and +1 lies 0.32 eV higher.", "At a charge of −2, it has 3 Sc at 2.10 Å and 3 K at 2.70 Å, where O had 3 Sc at 2.15 Å and 3 K at 2.70 Å. At a charge of −1, with one unpaired electron and 54% of the atoms' spin on one C, it has 3 Sc at 2.13 to 2.22 Å and 3 K at 2.67 to 2.71 Å, where O had 3 Sc at 2.15 Å and 3 K at 2.70 Å. At a charge of 0, with two unpaired electrons and 61% of the atoms' spin on one C, it has 3 Sc at 2.26 to 2.32 Å and 3 K at 2.68 to 2.71 Å, where O had 3 Sc at 2.15 Å and 3 K at 2.70 Å. At a charge of +4, it has 3 O at 1.44 Å and 3 Sc at 2.28 Å, where O had 3 Sc at 2.15 Å and 3 K at 2.70 Å (of which 3 K are now 4.20 Å away), and lies 1.7 Å off the site.", "At a charge of +2 it or the atoms near it can rearrange, but the best such structure that was found misses being stable by 0.44 eV where it comes nearest: it has 2 O at 1.50 Å and 3 Sc at 2.02 to 2.24 Å, where O had 3 Sc at 2.15 Å and 3 K at 2.70 Å (of which 3 K are now 3.56 to 3.81 Å away), and lies 1.2 Å off the site.", "O₂ is taken as no richer than at 1000 K and 1 bar, and all else is at 0 K. With the Fermi level less than 1.25 eV above the valence-band top its energy is below zero, so it would form until it had pushed the Fermi level back.", "The size correction reaches 2.2 eV, so the energy at a charge of +4 is less sure. No charge more positive than +4 was calculated, though it may reach one, so a level may be missing, and the formation energy too high. Each charge's spin was chosen at a k-point that splits degenerate levels, and in PBEsol unless another came close there, so a higher one may be the true one. Only the nearest neighbours are listed, so longer bonds may be left out. HSE06 often makes so wide a gap too narrow, by a few tenths of an eV or, in the widest, by over 2 eV, so levels may lie further from one edge or both than is given, and one just inside the true gap may be missed. The edges' error also passes into the formation energies of charged states, and of those with a shallow or localised carrier.", "With two or more holes, this defect may have a lower structure than the search found, since the atoms around it can then bond or move in more ways than were tried. So the values that this is likeliest to change aren't given, and the others are for the structures that were found."]}, "run_times": {"this_property": ["Our DFT code, r²SCAN single point (4 atoms, 196 k-points): 2 s on 4 vCPUs (AMD EPYC).", "Our DFT code, HSE06 single point with band energies (4 atoms, 100 k-points, bands at 4 k-points): 77 s on 16 vCPUs (Intel Xeon).", "Our DFT code, r²SCAN single point with band energies (4 atoms, 432 k-points, bands at 4 k-points): 4 s on 4 vCPUs (AMD EPYC).", "Our DFT code, r²SCAN DFPT Γ-point phonons, permittivity and Born charges with their ground state (4 atoms, 196 k-points, further k-points of its own for the field's response): 13 s on 4 vCPUs (AMD EPYC).", "pydefect, finite-size charge corrections, 33 runs: 2 to 5 s each on 4 vCPUs (AMD EPYC), summing to 81 s.", "Our DFT code, r²SCAN single point, 9 runs (64 atoms, 1 k-point): from 17 s (charged cell) to 2.0 min (spin-polarised, charged cell) on 4 vCPUs (Intel Xeon), summing to 7.0 min.", "Our DFT code, r²SCAN single point with band energies (4 atoms, 432 k-points, bands at 26 k-points): 20 s on 4 vCPUs (Intel Xeon).", "Its runs, timed or not, include those on the perfect crystal, and any on an element, but not those behind its hull of competing phases."]}}